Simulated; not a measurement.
{"formula": "BeCdSn2As4", "space_group": "I-4", "property": "point defect", "of": {"defect": "Sn on Cd's site"}, "method": {"name": "DD-RSH-CAM supercell at one k-point, with the atoms held where r²SCAN+rVV10 left them after a search in PBEsol, and corrected for its size", "program": "VASP 6.6.1, with our DFT code for the band gap and the permittivities, and pydefect 0.10.1 for the correction"}, "notes": ["Those differ slightly, which adds to the error of any difference between the runs, and can by itself fail a check.", "Only the nearest neighbours are listed, so longer bonds may be left out.", "A shallow level's depth isn't the hybrid's own, since the model takes its mass and permittivity from the study in r²SCAN.", "The remaining notes are on the crystal's structure and ground state.", "With spin–orbit coupling a gap in r²SCAN+rVV10 is usually too narrow, so it needn't be nearer the real one than the gap without."], "caution": "Some of these results are doubtful; see the notes after them.", "structure": {"cell": {"a": 5.817, "c": 11.733}, "sites": [["Be", "2a", 0, 0, 0], ["Cd", "2c", 0, 0.5, 0.25], ["Sn", "2b", 0, 0, 0.5], ["Sn", "2d", 0, 0.5, 0.75], ["As", "8g", 0.2238, 0.2248, 0.8854]], "relaxed_in": "r²SCAN+rVV10", "starting_structure": "a calculated one from the Open Quantum Materials Database"}, "values": {"host_band_gap_eV": 0.86, "stable_charges": [2, 1, 0], "further_charges_may_be_stable": true, "transition_levels": [{"charges": "+2/+1", "above_valence_band_eV": 0.84, "below_conduction_band_eV": 0.02, "kind": "shallow donor"}, {"charges": "+1/0", "above_valence_band_eV": 0.86, "below_conduction_band_eV": 0.0, "kind": "shallow donor"}]}, "ground_state": {"method": "r²SCAN+rVV10", "program": "our DFT code", "energy_above_hull_meV_per_atom": 22, "magnetic_order": "none"}, "notes_on_the_results": {"notes": ["Charges from +2 to 0 were calculated, in a supercell of 48 atoms whose images lie 10.9 Å apart. There, at one mean-value k-point, away from Γ, VASP relaxed ten defect structures with PBEsol, and then, with r²SCAN+rVV10, the best at each charge that the defect held. A relaxation stops, often at its first step in the second functional, once it is predicted to gain under 4 meV more in the first or 8 meV in the second, and that gain is counted. One that runs out of steps may have up to 50 meV left. The size correction (after Kumagai and Oba) uses a static permittivity of 13.9 to 14.1 by axis, from our DFT code's perturbation theory with r²SCAN. That functional gives this crystal a direct gap of only 0.51 eV, so the permittivity is a rough one, from a coarse k-mesh that avoids the points of high symmetry.", "VASP then ran DD-RSH-CAM on three of the defect's structures and on the perfect cell, with the atoms held. Those are the states that were stable in r²SCAN or might become so, and the hybrid hasn't tested any other charge. The valence-band top is the perfect cell's highest level, moved by r²SCAN's step from its k-point to the true top, and the gap of 0.9 eV is DD-RSH-CAM's by our DFT code. These values leave out spin–orbit coupling, which narrows the ground state's gap by 0.10 eV. DD-RSH-CAM's share of exact exchange falls from 100% at short range to 8% at long range, which is the inverse of the crystal's electronic permittivity, and is half way between at 0.4 Å.", "As the Fermi level rises through the gap, the defect's charge goes from +2 to +1, then 0. (+2/+1) is shallow: no deeper state of its electron was found, and a hydrogen-like model with a calculated band mass of 0.084 free-electron masses binds it by roughly 0.023 eV. (+1/0) is shallow: no deeper state of its electron was found, and a hydrogen-like model with a calculated band mass of 0.084 free-electron masses binds it by under 0.01 eV. No negative state was found to be stable in the gap.", "Counting from the valence-band top, the study from r²SCAN+rVV10's energies, in HSE06's gap of 0.8 eV, has (+2/+1) shallow, about 0.023 eV from the conduction-band bottom by a hydrogen-like model; (+1/0) shallow, under 0.01 eV from the conduction-band bottom by a hydrogen-like model.", "At a charge of +2, it has 4 As at 2.62 Å, where Cd had 4 As at 2.61 Å.", "No run was made at a negative charge, since the search stops where PBEsol shows no level of the defect's own for more electrons, so such a state isn't ruled out.", "The remaining notes are on the crystal's structure and ground state.", "In r²SCAN+rVV10, a gap as narrow as this crystal's is often half the real one, or less."], "on_the_method": {"known_error": "This sort of defect wasn't checked systematically, but donors' levels deeper than 0.1 eV were 0.4 eV from measured ones on average, and anion vacancies' 0.2 eV."}}, "run_times": {"this_property": ["Our DFT code, r²SCAN DFPT permittivity and Born charges with their ground state (8 atoms, 200 k-points, further k-points of its own for the field's response): 1.8 min on 16 vCPUs (AMD EPYC).", "Our DFT code, RPA@r²SCAN dielectric matrix at one q-point with its ground state (8 atoms, 4 k-points, 828 empty bands, 150 eV screening cutoff): 13 s on 16 vCPUs (AMD EPYC).", "Our DFT code, DD-RSH-CAM single point (8 atoms, 75 k-points): 44 s on 16 vCPUs (AMD EPYC).", "Our DFT code, DD-RSH-CAM's screened stand-in single point with band energies (8 atoms, 75 k-points, bands at 1 k-point): 43 s on 16 vCPUs (AMD EPYC).", "Our DFT code, r²SCAN single point, 2 runs (8 atoms): 9 s (4×4×4 k-mesh) and 15 s (200 k-points) on 4 vCPUs (AMD EPYC).", "Our DFT code, r²SCAN single point with band energies, 2 runs (8 atoms, 128 k-points): 10 s (bands at 3 k-points) and 24 s (bands at 97 k-points) on 4 vCPUs (AMD EPYC).", "Our DFT code, HSE06 single point with band energies (8 atoms, 75 k-points, bands at 1 k-point): 44 s on 16 vCPUs (AMD EPYC).", "Our DFT code, r²SCAN single point with band energies (8 atoms, 5×5×5 k-mesh, bands at 4 k-points): 15 s on 4 vCPUs (AMD EPYC).", "Our DFT code, r²SCAN DFPT permittivity and Born charges with their ground state (8 atoms, 4×4×4 k-mesh): 3.2 min on 16 vCPUs (AMD EPYC).", "Our DFT code, r²SCAN DFPT Γ-point phonons with their ground state (8 atoms, 4×4×4 k-mesh): 11 min on 16 vCPUs (AMD EPYC).", "pydefect, finite-size charge corrections, 9 runs: 2 to 3 s each on 4 vCPUs (AMD EPYC), summing to 19 s.", "Its runs, timed or not, include those on the perfect crystal, and the semilocal search for the defect's structures."]}}